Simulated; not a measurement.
{"material": "amorphous SiO₂/largely crystalline HfO₂ with an oxide layer of 75% Sn and 25% Sc", "family": "dipole layers between amorphous silica and largely crystalline hafnia", "design": {"dopant": "Sc", "codopant": "Sn", "share": 75}, "added_cations_1e14_per_cm2": {"Sc": 1.81, "Sn": 5.44}, "method": "Learned potentials made this structure. NEP89 quenched the two films, and PET-MAD relaxed them, and then, with every mass set to 25 u, melted the middle of the stack at 5000 K, held it at 3200 K for 4.5 ps, cooled it to 1400 K in 9 ps and then to 100 K, and relaxed it. r²SCAN at 500 eV (PAW, Γ point, dipole correction) then relaxed it for up to 12 steps, towards 0.12 eV/Å. Atoms tagged 0 stayed where the potentials put them, and those tagged 2 moved as one body. The undoped stacks' and crystalline oxides' values were calculated beforehand in the DFT code, with the same PAW files. A threshold shift is the vacuum step of a blank, which is the same stack with a layer of HfO₂, less this stack's.", "check_against_measurements": "This method missed its check: for six elements, differences between mean shifts were 0.32 V off, where 0.25 was allowed and predicting no change gives 0.44. That supports a large change's direction, and not its size. The other quantities are unchecked. Measured with Sc alone, in other stacks: −0.05 V for a whole film of its oxide, with fixed charge taken out (Adachi et al., ECS Transactions 11(4), 157, 2007). No measured shift was compared for Sn.", "limits": "There is no silicon channel, gate metal or fixed charge, and the layer was put at the interface by hand. The potentials have no explicit long-range electrostatics. PET-MAD's energies favour large dipoles more than r²SCAN's do, so it probably exaggerates differences between layers. The slab's free faces can set its gap. The melt's height is fixed by an assumed volume for each oxide, which the added thickness mostly repeats.", "note": "This is one small glass. Its step scatters from glass to glass by 0.6 to 1.2 V, depending on the layer, so only the mean of many is a prediction. A state's shares are as the DFT code divides it among the atoms, and another division would give other shares.", "zero_of_the_shifts": "The blank only adds HfO₂ to HfO₂, which should shift nothing, yet its vacuum step lies 0.26 ± 0.05 V from that of the stack with no layer, for an unknown cause. So the zero of these shifts is unsure by about that much, and those from the blank were mostly more negative than the measured ones. This layer's mean shift is negative from the blank and positive from the stack with no layer, so the calculation doesn't show which way it moves a threshold.", "threshold_shift_of_all_cells_V": {"mean": -0.063, "standard_error": 0.071, "cells": 120, "mean_from_the_stack_with_no_layer": 0.221}, "r2SCAN": {"vacuum_step_hafnia_less_silica_eV": -2.947, "slab_gap_eV": 2.727, "highest_filled_state_shares": {"O": 0.96, "Si": 0.02, "Hf": 0.0, "Sn": 0.01, "Sc": 0.01}, "lowest_empty_state_shares": {"O": 0.56, "Si": 0.01, "Hf": 0.08, "Sn": 0.33, "Sc": 0.01}, "threshold_shift_V": 1.27, "largest_force_left_eV_per_angstrom": 0.078, "dopants": {"Sc": {"effective_coordination_number": 3.84, "oxygen_bond_angstrom": 2.017, "share_of_its_oxygens_on_Si": 0.33, "share_of_its_oxygens_on_Hf": 0.44}, "Sn": {"effective_coordination_number": 5.04, "oxygen_bond_angstrom": 2.027, "share_of_its_oxygens_on_Si": 0.35, "share_of_its_oxygens_on_Hf": 0.54}}, "Si_O_Si_bridges": 42, "oxygens_on_one_Si": 12, "O_O_bonds": 0}, "structure_from_the_learned_potentials": {"cell_angstrom": [10.5, 10.5, 29.0], "elements": "O O O O Si O O Si Si Si O O Si O O O O Si Si O O O O O Si Si O Si O O O O O Si Si Si O Si Si Si Si O O O O O O Si O O O O O O O O O O Si Si Si O O Si O O Si O O O Si O O O Hf O O Hf O O O Hf O O Hf O Hf Hf O O O O Hf Hf Hf O O O Hf Hf O O O O O O O Hf Hf Hf Hf O O Hf Hf O O O O Hf O O Hf Hf O Hf O Hf O O O Hf O O O O O O Hf O O O O O O O Sn O O Sc O O O Sn O Sn O O O Sn O Sc O Sn O O Sn", "tags": "01001011111001110110111010011010100000000111001001101010000100000110111021211212122221222112111221122222221111111222111112112112121212122222121111111111111111111111111", "positions_angstrom": [[6.782, 2.084, 7.36], [8.086, 8.546, 10.536], [2.41, 1.189, 8.157], [6.141, 0.869, 5.12], [9.529, 5.836, 13.574], [6.708, 7.78, 6.388], [6.042, 7.513, 11.794], [10.481, 0.802, 11.392], [10.444, 5.105, 9.669], [7.056, 8.788, 11.79], [9.133, 4.735, 12.449], [4.824, 8.987, 5.241], [7.979, 6.825, 6.806], [5.885, 4.908, 12.011], [4.783, 6.043, 9.844], [1.309, 4.918, 10.496], [10.348, 5.186, 8.042], [2.514, 0.375, 9.603], [8.46, 7.2, 9.71], [9.706, 1.882, 7.762], [1.432, 0.954, 10.675], [8.028, 8.95, 13.099], [9.867, 6.555, 10.145], [5.014, 4.557, 7.557], [5.324, 0.844, 11.025], [10.426, 5.354, 6.426], [1.465, 5.712, 5.974], [9.114, 3.361, 11.583], [2.162, 9.348, 9.175], [2.702, 5.34, 8.252], [9.524, 3.821, 10.083], [10.083, 3.88, 5.87], [10.149, 2.2, 12.177], [9.359, 0.531, 8.596], [7.016, 2.098, 5.747], [4.957, 0.007, 5.848], [5.346, 5.989, 5.298], [6.513, 0.741, 8.217], [1.21, 9.049, 7.88], [5.143, 7.518, 5.908], [9.977, 2.309, 6.216], [7.329, 6.082, 10.032], [10.046, 7.265, 12.933], [7.67, 2.698, 11.65], [9.336, 6.486, 5.931], [7.905, 10.429, 8.235], [3.89, 0.378, 10.416], [2.366, 6.455, 7.125], [0.948, 1.643, 5.881], [6.136, 10.099, 11.683], [6.13, 1.25, 9.681], [7.331, 5.355, 6.996], [8.146, 6.159, 14.398], [8.602, 1.874, 5.407], [3.826, 3.653, 9.904], [1.222, 7.476, 7.67], [6.362, 3.542, 5.347], [3.753, 7.246, 6.771], [2.174, 0.802, 6.561], [3.89, 5.173, 14.272], [5.979, 4.816, 6.276], [10.334, 9.829, 8.156], [5.356, 10.391, 7.446], [4.13, 4.898, 8.873], [1.809, 9.721, 6.533], [2.829, 4.481, 15.382], [5.994, 6.103, 10.963], [3.577, 0.885, 5.74], [9.408, 0.753, 10.181], [3.309, 5.405, 12.797], [9.665, 8.825, 13.279], [8.545, 7.534, 8.126], [7.654, 5.631, 22.054], [4.365, 9.904, 17.917], [2.402, 6.75, 22.35], [2.533, 7.061, 20.15], [0.675, 6.731, 18.445], [9.404, 1.499, 22.351], [9.239, 7.028, 20.054], [7.652, 8.158, 21.861], [7.652, 10.022, 18.165], [4.152, 4.167, 23.45], [4.144, 2.91, 21.867], [5.902, 8.123, 23.813], [2.402, 1.502, 22.352], [9.456, 4.272, 16.852], [5.904, 6.749, 22.345], [4.151, 9.416, 23.448], [2.405, 5.316, 23.88], [10.136, 9.04, 14.812], [0.692, 1.566, 18.238], [0.649, 8.157, 21.864], [7.575, 8.468, 19.703], [2.417, 0.321, 17.586], [4.01, 3.135, 19.747], [5.905, 5.315, 23.874], [0.65, 2.908, 21.869], [5.853, 7.044, 20.241], [5.94, 0.667, 18.297], [5.903, 1.499, 22.35], [9.403, 2.872, 23.822], [2.4, 8.124, 23.82], [5.902, 0.063, 23.877], [2.403, 0.065, 23.878], [4.152, 0.384, 22.058], [7.652, 2.907, 21.866], [5.721, 4.253, 19.995], [7.634, 3.581, 16.42], [7.726, 3.182, 19.809], [0.711, 2.883, 19.779], [4.163, 8.594, 19.729], [4.294, 7.205, 18.149], [7.624, 4.768, 18.614], [0.652, 9.412, 23.449], [7.653, 9.412, 23.447], [9.403, 0.062, 23.878], [5.976, 8.504, 15.907], [2.338, 9.558, 19.47], [0.22, 5.116, 14.4], [9.43, 0.469, 18.553], [2.184, 4.269, 19.403], [7.653, 0.382, 22.06], [4.074, 3.046, 16.352], [5.855, 5.744, 18.598], [9.402, 8.12, 23.816], [0.645, 8.368, 19.719], [5.876, 9.633, 19.945], [7.654, 4.165, 23.446], [5.978, 1.779, 20.013], [9.402, 5.314, 23.876], [7.159, 7.294, 18.131], [0.653, 4.164, 23.453], [2.438, 1.874, 20.335], [5.901, 2.875, 23.818], [2.296, 6.916, 16.554], [0.653, 0.381, 22.059], [0.655, 5.629, 22.06], [2.401, 2.874, 23.823], [9.404, 6.748, 22.347], [4.144, 8.159, 21.864], [9.383, 1.719, 20.23], [4.152, 5.633, 22.059], [9.452, 9.55, 19.98], [6.492, 5.313, 16.524], [2.098, 2.968, 13.007], [2.544, 9.415, 16.125], [4.04, 8.012, 16.148], [4.937, 3.859, 14.457], [3.901, 1.855, 18.207], [0.55, 8.163, 16.289], [0.368, 9.548, 17.815], [8.028, 2.088, 18.092], [2.508, 1.865, 16.088], [2.558, 5.962, 18.318], [4.146, 4.534, 17.902], [9.4, 5.73, 18.311], [4.458, 6.558, 14.839], [5.903, 2.21, 16.731], [9.274, 7.158, 16.776], [6.363, 3.267, 12.999], [5.076, 1.977, 12.159], [1.236, 3.479, 14.614], [9.71, 4.221, 19.726], [2.719, 4.028, 11.502], [7.615, 3.074, 14.563], [10.367, 9.971, 12.323], [7.39, 7.1, 15.967]]}, "structure_after_r2SCAN": {"cell_angstrom": [10.5, 10.5, 29.0], "elements": "O O O O Si O O Si Si Si O O Si O O O O Si Si O O O O O Si Si O Si O O O O O Si Si Si O Si Si Si Si O O O O O O Si O O O O O O O O O O Si Si Si O O Si O O Si O O O Si O O O Hf O O Hf O O O Hf O O Hf O Hf Hf O O O O Hf Hf Hf O O O Hf Hf O O O O O O O Hf Hf Hf Hf O O Hf Hf O O O O Hf O O Hf Hf O Hf O Hf O O O Hf O O O O O O Hf O O O O O O O Sn O O Sc O O O Sn O Sn O O O Sn O Sc O Sn O O Sn", "tags": "01001011111001110110111010011010100000000111001001101010000100000110111021211212122221222112111221122222221111111222111112112112121212122222121111111111111111111111111", "positions_angstrom": [[6.782, 2.084, 7.36], [8.078, 8.577, 10.524], [2.41, 1.189, 8.157], [6.141, 0.869, 5.12], [9.505, 5.911, 13.42], [6.708, 7.78, 6.388], [5.988, 7.589, 11.747], [10.464, 0.891, 11.354], [10.404, 5.103, 9.645], [7.017, 8.844, 11.74], [9.083, 4.794, 12.328], [4.824, 8.987, 5.241], [7.979, 6.825, 6.806], [5.857, 5.017, 12.023], [4.744, 6.067, 9.832], [1.254, 4.87, 10.476], [10.348, 5.186, 8.042], [2.482, 0.388, 9.593], [8.449, 7.219, 9.703], [9.706, 1.882, 7.762], [1.414, 1.058, 10.639], [7.975, 9.017, 13.062], [9.842, 6.551, 10.149], [5.014, 4.557, 7.557], [5.275, 0.871, 10.987], [10.426, 5.354, 6.426], [1.465, 5.712, 5.974], [9.05, 3.403, 11.496], [2.125, 9.359, 9.201], [2.702, 5.34, 8.252], [9.463, 3.821, 9.999], [10.083, 3.88, 5.87], [10.092, 2.278, 12.149], [9.359, 0.531, 8.596], [7.016, 2.098, 5.747], [4.957, 0.007, 5.848], [5.346, 5.989, 5.298], [6.513, 0.741, 8.217], [1.21, 9.049, 7.88], [5.143, 7.518, 5.908], [9.977, 2.309, 6.216], [7.296, 6.128, 10.024], [10.012, 7.364, 12.837], [7.606, 2.739, 11.533], [9.336, 6.486, 5.931], [7.905, 10.429, 8.235], [3.845, 0.381, 10.422], [2.366, 6.455, 7.125], [0.948, 1.643, 5.881], [6.108, 10.161, 11.669], [6.088, 1.269, 9.66], [7.331, 5.355, 6.996], [8.094, 6.198, 14.209], [8.602, 1.874, 5.407], [3.844, 3.622, 9.867], [1.222, 7.476, 7.67], [6.362, 3.542, 5.347], [3.753, 7.246, 6.771], [2.174, 0.802, 6.561], [3.819, 5.21, 14.086], [5.979, 4.816, 6.276], [10.334, 9.829, 8.156], [5.356, 10.391, 7.446], [4.13, 4.898, 8.873], [1.809, 9.721, 6.533], [2.759, 4.544, 15.222], [5.954, 6.172, 10.929], [3.577, 0.885, 5.74], [9.379, 0.803, 10.171], [3.207, 5.378, 12.627], [9.616, 8.917, 13.177], [8.545, 7.534, 8.126], [7.6, 5.77, 21.747], [4.313, 10.003, 17.633], [2.348, 6.889, 22.044], [2.486, 7.158, 19.844], [0.638, 6.861, 18.13], [9.35, 1.637, 22.045], [9.196, 7.153, 19.747], [7.598, 8.296, 21.555], [7.597, 10.145, 17.875], [4.098, 4.305, 23.144], [4.09, 3.049, 21.561], [5.848, 8.262, 23.507], [2.348, 1.64, 22.045], [9.434, 4.335, 16.608], [5.85, 6.888, 22.039], [4.098, 9.554, 23.142], [2.351, 5.455, 23.574], [10.065, 9.168, 14.704], [0.627, 1.664, 17.94], [0.595, 8.295, 21.558], [7.523, 8.6, 19.394], [2.346, 0.396, 17.298], [3.97, 3.246, 19.444], [5.852, 5.454, 23.568], [0.596, 3.046, 21.563], [5.795, 7.173, 19.946], [5.876, 0.778, 18.013], [5.849, 1.638, 22.044], [9.349, 3.01, 23.516], [2.346, 8.262, 23.513], [5.848, 0.202, 23.57], [2.35, 0.204, 23.572], [4.098, 0.523, 21.752], [7.598, 3.046, 21.56], [5.687, 4.368, 19.708], [7.58, 3.696, 16.181], [7.671, 3.315, 19.515], [0.652, 2.99, 19.468], [4.123, 8.709, 19.423], [4.228, 7.309, 17.842], [7.593, 4.933, 18.37], [0.598, 9.551, 23.142], [7.599, 9.55, 23.141], [9.349, 0.2, 23.572], [5.894, 8.609, 15.578], [2.298, 9.671, 19.222], [0.207, 5.218, 14.242], [9.374, 0.58, 18.257], [2.105, 4.369, 19.048], [7.599, 0.521, 21.754], [3.993, 3.104, 16.112], [5.799, 5.863, 18.307], [9.348, 8.259, 23.51], [0.591, 8.494, 19.415], [5.827, 9.758, 19.659], [7.6, 4.304, 23.14], [5.913, 1.904, 19.728], [9.348, 5.453, 23.57], [7.048, 7.462, 17.825], [0.599, 4.302, 23.147], [2.379, 2.014, 20.04], [5.848, 3.013, 23.512], [2.251, 6.978, 16.244], [0.599, 0.519, 21.752], [0.601, 5.768, 21.754], [2.347, 3.013, 23.517], [9.351, 6.887, 22.04], [4.09, 8.298, 21.558], [9.334, 1.834, 19.934], [4.098, 5.772, 21.753], [9.398, 9.677, 19.691], [6.439, 5.43, 16.278], [2.06, 2.912, 12.937], [2.494, 9.477, 15.863], [3.981, 8.094, 15.835], [4.873, 3.904, 14.31], [3.837, 1.929, 17.946], [0.514, 8.199, 16.066], [0.343, 9.635, 17.566], [7.982, 2.216, 17.82], [2.429, 1.912, 15.844], [2.512, 6.064, 18.007], [4.113, 4.629, 17.658], [9.387, 5.816, 18.024], [4.414, 6.603, 14.601], [5.854, 2.334, 16.514], [9.2, 7.239, 16.532], [6.303, 3.315, 12.861], [5.001, 2.017, 12.106], [1.142, 3.525, 14.465], [9.659, 4.338, 19.46], [2.66, 3.927, 11.402], [7.594, 3.104, 14.372], [10.354, 10.053, 12.262], [7.317, 7.224, 15.698]]}, "run_times": ["melt and quench of 2 cells with the learned potential PET-MAD, 64 runs (167 atoms): 2,119 to 5,516 s each on 4 vCPUs (AMD EPYC, Intel Xeon).", "r²SCAN relaxation, 127 runs (167 atoms): 116 to 1,240 s each on 16 vCPUs (AMD EPYC, Intel Xeon).", "HSE06 single point, 4 runs (167 atoms): 439 to 842 s each on 16 vCPUs (AMD EPYC, Intel Xeon)."]}